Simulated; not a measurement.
{"formula": "Y8Zn2In", "space_group": "C2/m", "property": "electric field gradients and quadrupole couplings", "method": {"name": "r²SCAN", "program": "dft", "known_error": "In our tests on 74 crystals, 83 quadrupole couplings of various elements lay typically 10% from the measured ones, and within 25% four times in five, though small ones can be far off."}, "notes": ["The gradients are for atoms at rest. Vzz is the tensor's principal value of largest size. A coupling is the size of eQVzz/h, for the isotope's tabulated quadrupole moment Q (Stone, IAEA, INDC(NDS)-0833, 2021). A site's number counts its element's sites in the structure's order.", "Spin–orbit coupling is left out, which can move the gradients at and beside In. In our tests it moved some heavy elements' by next to nothing, and Bi's in Bi₂Se₃ by over half."], "caution": "Some of these results are doubtful; see the notes after them.", "structure": {"cell": {"a": 16.279, "b": 5.17, "c": 8.312, "beta": 118.5}, "sites": [["Y", "4i", 0.108, 0, 0.463], ["Y", "4i", 0.1853, 0, 0.967], ["Y", "4i", 0.3485, 0, 0.7863], ["Y", "4i", 0.4366, 0, 0.2759], ["Zn", "4i", 0.2853, 0, 0.3789], ["In", "2a", 0, 0, 0]], "relaxed_in": "r²SCAN", "starting_structure": "a calculated one from the Alexandria database"}, "values": {"sites": {"Y1": {"Vzz_1e21_V_per_m2": -2.87, "asymmetry": 0.4}, "Y2": {"Vzz_1e21_V_per_m2": 8.17, "asymmetry": 0.51}, "Y3": {"Vzz_1e21_V_per_m2": -3.72, "asymmetry": 0.03}, "Y4": {"Vzz_1e21_V_per_m2": 4.87, "asymmetry": 1.0}, "Zn": {"Vzz_1e21_V_per_m2": 0.47, "asymmetry": 0.98, "isotope": "67Zn", "quadrupole_coupling_size_MHz": 1.38, "highest_NQR_line_MHz": 0.366}, "In": {"Vzz_1e21_V_per_m2": -5.73, "asymmetry": 0.23, "Vzz_axis": "at 36° to its shortest bond (to Y)", "isotope": "115In", "quadrupole_coupling_size_MHz": 107, "highest_NQR_line_MHz": 17.7}}}, "ground_state": {"method": "r²SCAN", "program": "dft", "energy_above_hull_meV_per_atom": 47, "magnetic_order": "none"}, "notes_on_the_results": {"notes": ["By Löwdin's projections, In's p orbital along the axis of Vzz holds 0.97 electrons, and the two across it 0.93 each on average. These counts move charge from anions to cations, so they compare only between sites with like neighbours, and to about 0.03 electron. In our tests an imbalance of under 0.2 electron followed the gradient poorly.", "At Y1, Y2, Y3, Y4 and Zn, a coarser mesh of k-points may change the gradient by up to a quarter, or by 0.04 × 10²¹ V/m² where it is small.", "Where the asymmetry is near 1, Vzz's sign and axis say little."]}, "run_times": {"this_property": ["r²SCAN single point with electric field gradients, 2 runs (11 atoms): 12 s (288 k-points) and 20 s (648 k-points) on 16 vCPUs (AMD EPYC).", "r²SCAN single point (11 atoms, 288 k-points): 19 s on 16 vCPUs (Intel Xeon).", "Together these used 14 vCPU-minutes."]}}